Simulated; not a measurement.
{"fragment": "IrCl3", "formula": "IrCl3", "covered_by": "Si*, 12 in the cell, or 7.6 a nm²", "face": "IrSi(011)", "about": "Part of a network of reactions for the thermal atomic layer deposition of IrSi on itself. The slab was cut from the crystal at rev-vdW-DF2's lattice (a = 5.556, b = 3.295, c = 6.265 Å), and is 7.4 Å thick, with its lowest 50% of atoms held and Si outermost. In rev-vdW-DF2 it had the lowest surface energy, by only 1 to 3%, of 38 endings of 9 low-index faces that aren't polar, each in its smallest cell, at chemical potentials midway between those of the film's equilibria with its two neighbouring solids. In rev-vdW-DF2's tests of this slab with Cl, CO and an adatom, a finer k-mesh than the energies' moved an energy of adsorption by up to 0.03 eV (1.6%), and more held layers by 0.07 eV (4.1%), where the percentages are of those energies' mean size.", "method": "Plane-wave PAW DFT in our DFT code. rev-vdW-DF2 made the structures and vibrations, from starts that learned potentials proposed, and r²SCAN+rVV10, optB88-vdW and RPBE are single points on those structures. optB88-vdW is close kin to rev-vdW-DF2, so their agreement shows little. RPBE has no dispersion, so it binds large fragments too weakly, to the slab and to each other. A star marks what is adsorbed. Energies are electronic, with no zero-point energy unless they say so. PET-MAD ran with D3 dispersion. The slab is Ir48Si48, with its lowest 48 atoms held, in a cell of 1.57 nm² by 25 Å, with a dipole correction. Its k-mesh is 2×2 shifted for structures and 2×2 shifted for energies, which are extrapolated from a Gaussian smearing of 0.2 eV. Each energy had a search for lower electronic states. rev-vdW-DF2's also tested for a magnet, and the other methods have spin only where it found one. In a bond or a structure the slab's atoms are marked (s) and the layer's (l), and z is from the slab's highest atom under the layer alone. Atoms count as bonded within 1.22 times the sum of their covalent radii plus 0.1 Å, and hollows of different stacking aren't told apart. Wavenumbers are with the slab held still, so by the reduced mass the stretch of a bond to one of its atoms is too low, by up to about half where that atom is much the lighter. The layer is held still too, so the stretch of a heavy atom's bond to one of its light atoms can be several times too low. The layer serves as the surface. Its atoms stay near their places in the lowest arrangement found in which all touch the slab, and none of the slab's moves by over about 1.8 Å. Each energy is taken against that layer alone. Whatever the equation names is added to the whole layer. Whether such a layer would form, or last at a process's temperature, isn't tested here.", "the_layer_alone_in_rev-vdW-DF2": {"copies_by_their_bonds": {"Si to 2 Ir and 1 Si": 8, "Si to 2 Ir": 4}, "contacts_of_bonding_length_between_copies": {"Si–Si": 12}}, "known_errors": ["Against 9 binding energies of H, O and small molecules on Ru, Rh and Ir, derived from measurements, the mean absolute error was 0.33 eV (29% of the mean size) in rev-vdW-DF2, 0.49 (43%) in r²SCAN+rVV10, 0.33 (29%) in optB88-vdW and 0.29 (25%) in RPBE. In rev-vdW-DF2, all of them were too strong. RPBE's error is mostly that of NH₃ and two alkanes, which it binds too weakly or not at all. In rev-vdW-DF2, 7 differences between them of over 0.2 eV (0.61 on average) were 25% off, and 100% had the right sign. So rev-vdW-DF2 missed our pass mark (0.2 eV and 25%, with differences under 50% off and 85% right in sign). Trends between faces are barely tested. No measured case had a halogen, a precursor or a large ligand, or was on Mo or a compound.", "In all 26 whole reactions that were checked against tabulated enthalpies (of metal halides, carbonyls and RuO₄), all four methods put the way from the gaseous precursor to the film too far uphill, by a mean 1.6 to 1.9 eV a molecule (47% to 57% of the mean size). Their spread doesn't show this error, and how it's shared among the steps is unknown.", "That check is of clean faces. Among spectators only two values were checked, water's binding among O on Ru and CO's barrier to burning among O on Rh (with 0.44 of a layer, against the measured 0.5), and the mean absolute error was 0.18 eV (20% of the mean size) in rev-vdW-DF2, 0.33 (37%) in r²SCAN+rVV10, 0.18 (21%) in optB88-vdW and 0.27 (30%) in RPBE. These are too few for a pass.", "A lower arrangement may exist. A fragment that is no step's reactant has seldom had such a start.", "Of 161 random states and tops on covered faces, a search twice as long from another seed found one lower by over 0.1 eV for 29 (18%), by 1.12 eV at most, and only a higher one for 25. It found one for 1 of the 2 that had none.", "In 14 random cases with no spin in the narrower cells, VASP's r²SCAN+rVV10 gave the saddles' heights over their two ends within 0.008 eV of this program's on average (1.0% of their mean size), and 0.04 eV at worst."], "search": "The learned potential PET-MAD relaxed 112 starts, and then 64 changes to the lowest. The starts brought the free molecule down onto the layer, and as that could bond its centre to the surface, 48 more were docked. Another learned potential relaxed the lowest again, with more starts. DFT relaxed 5 of the proposed structures.", "reaction": "IrCl3(g) → IrCl3*", "its_energy_eV": {"covered": {"rev-vdW-DF2": -6.38, "r²SCAN+rVV10": -6.76, "optB88-vdW": -6.41, "RPBE": -4.84, "range": "1.92 eV, 31% of their mean size (0.38 eV without RPBE)", "signs": "agree"}}, "in_rev-vdW-DF2": {"bonded": "Ir to 2 Si; Cl to 1 Si (×2)", "bonds_to_the_slab_Å": {"Ir1–Si(l)": [2.25, 2.3], "Cl2–Si(s)": [2.45], "Cl3–Si(s)": [2.33]}, "own_bonds_Å": {"Ir1–Cl2": 2.38, "Ir1–Cl3": 2.39, "Ir1–Cl4": 2.38}, "bader_charge_e": -2.0, "bader_charges_e": {"Ir1": -0.44, "Cl2": -0.5, "Cl3": -0.54, "Cl4": -0.51}, "work_function_eV": {"the_layer_alone": 4.72, "with_it": 5.37}, "wavenumbers_cm-1": "36 53 101 115 123 146 166 177 208 256 281 302", "structure_Å": "Ir1 0.00 0.00 2.43; Cl2 -1.98 1.32 2.33; Cl3 2.03 -1.26 2.27; Cl4 -0.76 -1.22 4.32; Si(l) 1.04 1.41 0.94; Si(l) -0.88 -1.40 0.90; Si(s) -2.44 1.67 -0.05; Si(s) 2.21 -1.27 -0.05"}, "notes": ["So that value says nothing of the layer's effect, and isn't given."], "doubts": ["Some of these results are doubtful; see the notes after them."], "notes_on_the_results": {"doubts": ["In rev-vdW-DF2 1 of 5 starts of IrCl3* didn't stay as they were. The lowest of those became IrCl2* + Cl*, 0.02 eV above the given state, which may be short-lived.", "On PET-MAD 60 of 112 starts of IrCl3* broke up, so it may split as it lands. Its state is only the lowest that stayed whole."]}, "run_times": ["a search for a fragment's layers with the learned potential PET-MAD (132 atoms): 5,184 s on 16 vCPUs (AMD EPYC).", "anneals by molecular dynamics, and relaxations with a learned potential, and not DFT (108 atoms): 85 s on one shared H100.", "relaxations with a learned potential, and not DFT, 2 runs (108 to 112 atoms): 2 to 15 s each on one shared H100.", "rev-vdW-DF2 relaxation of a slab in our DFT code, 10 runs (108 to 112 atoms): 117 to 722 s each on 16 vCPUs (AMD EPYC, Intel Xeon).", "rev-vdW-DF2 single point on a slab in our DFT code, with a search for lower electronic states, 4 runs (108 to 112 atoms): 108 to 934 s each on 16 vCPUs (AMD EPYC, Intel Xeon).", "a search for a fragment's poses with the learned potential PET-MAD (112 atoms): 1,517 s on 16 vCPUs (Intel Xeon).", "r²SCAN+rVV10 single point on a slab in our DFT code, with a search for lower electronic states, 2 runs (108 to 112 atoms): 137 to 553 s each on 16 vCPUs (AMD EPYC, Intel Xeon).", "optB88-vdW single point on a slab in our DFT code, with a search for lower electronic states, 2 runs (108 to 112 atoms): 44 to 148 s each on 16 vCPUs (AMD EPYC, Intel Xeon).", "RPBE single point on a slab in our DFT code, with a search for lower electronic states, 2 runs (108 to 112 atoms): 56 to 58 s each on 16 vCPUs (AMD EPYC, Intel Xeon).", "rev-vdW-DF2 force constants of an adsorbate by finite differences in our DFT code (112 atoms): 607 s on 16 vCPUs (Intel Xeon)."]}